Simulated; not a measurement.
{"formula": "LuCrB4", "space_group": "Pbam", "property": "plasma frequency and Fermi velocity", "method": {"name": "r²SCAN", "program": "The DFT code and BoltzTraP2 26.3.1", "known_error": "In our tests on 28 metals, its plasma frequencies missed the measured ones by 13% in the median and were mostly too high, most of all in the magnets Fe and FeSn, at 1.7 and 2.6 times the measured."}, "notes": ["BoltzTraP2 interpolated the bands from 420 irreducible k-points. The sums over the Fermi surface are at 300 K, without spin–orbit coupling. The plasma frequency is Drude's, unscreened. All electrons are taken to have one mean free path λ, which isn't calculated. Correlations that make electrons heavier are left out.", "These are the figures of the magnetic order that is given, and can change much with that order.", "The remaining notes are on the crystal's structure and ground state.", "r²SCAN can give a metal moments that are too large, or that the real one lacks, and can choose the wrong order."], "caution": "Some of these results are doubtful; see the notes after them.", "values": {"plasma_frequency_eV": 0.72, "rms_fermi_velocity_1e5_m_per_s": 2.4, "resistivity_times_mean_free_path_1e-16_ohm_m2": 235, "lowest_plasma_frequency_eV": 0.62, "highest_plasma_frequency_eV": 0.8, "resistivity_times_mean_free_path_along_best_axis_1e-16_ohm_m2": 190, "resistivity_times_mean_free_path_along_worst_axis_1e-16_ohm_m2": 310}, "structure": {"cell": {"a": 5.874, "b": 11.35, "c": 3.386}, "sites": [["Lu", "4g", 0.1249, 0.1511, 0], ["Cr", "4g", 0.1273, 0.417, 0], ["B", "4h", 0.0242, 0.6926, 0.5], ["B", "4h", 0.1143, 0.5474, 0.5], ["B", "4h", 0.1355, 0.968, 0.5], ["B", "4h", 0.2149, 0.8147, 0.5]], "relaxed_in": "r²SCAN", "starting_structure": "a calculated one from the Materials Project"}, "ground_state": {"method": "r²SCAN", "program": "dft", "energy_above_hull_meV_per_atom": 0, "magnetic_order": "antiferromagnetic"}, "notes_on_the_results": {"notes": ["The plasma frequency is 0.80 eV along b, 0.73 along c and 0.62 along a, with a root mean square of 0.72. On their own k-mesh, these sums have 0.032 states per eV and atom at the Fermi level.", "The resistivity times λ is 190 × 10⁻¹⁶ Ω m² along b, 235 along c and 310 along a, with a harmonic mean of 235.", "In this method it has few carriers, whose number rests on a slight overlap of the bands, so these figures are only rough."]}, "run_times": {"this_property": ["r²SCAN single point with band energies, 6 runs (24 atoms, 360 k-points, spin-polarised): from 69 s (bands at 176 k-points) to 2.2 min (bands at 320 k-points) on 16 vCPUs (AMD EPYC), summing to 9.2 min.", "BoltzTraP2, band interpolation and Boltzmann transport, 3 runs (24 atoms, 8 bands): from 2 s (70 irreducible k-points) to 3 s (420 irreducible k-points) on 4 vCPUs, summing to 7 s.", "Together these used 2.5 vCPU-hours."]}}